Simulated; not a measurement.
{"formula": "K2MnFeCl6", "space_group": "I4/m", "property": "magnetic ground state among collinear orders", "method": {"name": "r²SCAN+U (U = 1.7 eV on Mn and 2.5 eV on Fe)", "program": "dft", "known_error": "On oxides and halides with a U in our tests, it told rightly whether a magnet has a net moment or is an antiferromagnet in 158 of 184, missed measured ordered moments by 0.3 μB on average, and gave an order to 10 of 11 that really have none. Its competing phases and elements may have used any of our builds. Put on one zero, their energies agreed within 0.13 meV per atom in nine of ten, but about one magnetic run in fifty ended in another state."}, "notes": ["The moments are spins alone, and a site's is that within a sphere whose radius is about 0.4 of its atom's shortest bond.", "In our tests on five chlorides and bromides, the gap in r²SCAN with a U was up to 1.5 eV too narrow."], "caution": "Some of these results are doubtful; see the notes after them.", "structure": {"cell": {"a": 6.959, "c": 10.141}, "sites": [["K", "4d", 0, 0.5, 0.25], ["Mn", "2a", 0, 0, 0], ["Fe", "2b", 0, 0, 0.5], ["Cl", "4e", 0, 0, 0.2564], ["Cl", "8h", 0.197, 0.3033, 0]], "relaxed_in": "r²SCAN+U (U = 1.7 eV on Mn and 2.5 eV on Fe)", "starting_structure": "a calculated one from the Alexandria database"}, "values": {"magnetic_order": "ferrimagnetic", "kind_of_order_is_decided_in_this_method": true, "net_moment_μB_per_formula_unit": 1.0, "magnetisation_T": 0.047, "site_moments_μB": {"Mn": 4.47, "Fe": -3.6}, "list_of_orders": [{"order": "the ground state's order (spins opposed in all of the Fe–Mn pairs at 4.92 Å and all at 5.07 Å)", "energy_meV_per_magnetic_atom": -42}, {"order": "spins opposed in half of the Fe–Mn pairs at 4.92 Å and all at 5.07 Å", "energy_meV_per_magnetic_atom": -33}, {"order": "spins opposed in all of the Fe–Mn pairs at 4.92 Å and none at 5.07 Å", "energy_meV_per_magnetic_atom": -25}, {"order": "spins opposed in half of the Fe–Mn pairs at 4.92 Å and half at 5.07 Å", "energy_meV_per_magnetic_atom": -23}, {"order": "parallel spins", "energy_meV_per_magnetic_atom": 0}]}, "ground_state": {"method": "r²SCAN+U", "program": "dft", "energy_above_hull_meV_per_atom": 19}, "notes_on_the_results": {"notes": ["By their coarse meshes of k-points, the list's energies can be several meV off.", "Spins are opposed in all of the Fe–Mn pairs at 4.92 Å and in all at 5.07 Å. The pairs that Cl bridges at over 140° are Fe–Cl–Mn at 4.92 Å (156°) and 5.07 Å (180°), all opposed.", "This is the lowest state found from seven collinear starts. The list's distances and energies, per Mn or Fe atom, are from rougher runs with fewer k-points, on the structure relaxed from parallel spins. With the full k-points, and relaxed only where that promised a gain, this state lies 42 meV per Mn or Fe atom below parallel spins. Relaxing this order promised next to no gain, so its structure is the one to which the parallel start relaxed. The list leaves out further states, from −21 up.", "The electrons with a U may settle in several states, and this is the lowest that a search found in this cell."]}}